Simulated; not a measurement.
{"formula": "TlScTe2", "space_group": "R-3m", "property": "relaxed structure and formation energy", "method": {"name": "r²SCAN+rVV10", "program": "our DFT code", "known_error": "On compounds with a large volume per atom in our tests, it missed measured formation enthalpies by 0.06 eV per atom and volumes by 1.7% on average. Its competing phases and elements may have used any of our builds. Put on one zero, their energies agreed within 0.13 meV per atom in nine of ten, but about one magnetic run in fifty ended in another state."}, "notes": ["A learned potential took the relaxation's first steps, and DFT finished it. No distortion of lower symmetry was looked for, except any that an order of spins or orbitals brings, so the crystal may be unstable against one.", "The hull is built from a list of measured and predicted phases of these elements, in the same method. Most of those were relaxed by a learned potential and then loosely by DFT, which in a few left the potential's cell as it was.", "In our tests the cohesive energies of 22 transition metals missed by 0.4 eV per atom on average, and a compound carries its elements' errors in proportion.", "Without spin–orbit coupling, which lowers free atoms of Tl, Pb, Bi and Po, the cohesive energy is too high.", "The formation energy is relative to hcp Tl, hcp Sc (ferromagnetic in r²SCAN+rVV10, unlike the real metal; the moments lower that metal by about 40 meV per Sc atom) and trigonal Te.", "With spin–orbit coupling a gap in r²SCAN+rVV10 is usually too narrow, so it needn't be nearer the real one than the gap without."], "caution": "Some of these results are doubtful; see the notes after them.", "values": {"formation_energy_eV_per_atom": -1.079, "energy_above_hull_meV_per_atom": 0, "cohesive_energy_eV_per_atom": 3.97, "band_gap_eV": 0.16, "gap_is_direct": false, "least_direct_gap_eV": 0.61, "density_g_per_cm3": 6.73, "volume_Å3_per_atom": 31.11, "magnetic_order": "none", "formation_energy_with_spin_orbit_eV_per_atom": -1.04, "band_gap_with_spin_orbit_eV": 0.0, "states_at_fermi_level_with_spin_orbit_per_eV_per_atom": 0.009, "dimensions_of_bonding": 3, "is_polar": false, "nearest_neighbours_Å": {"Sc–Te": 2.94, "Tl–Te": 3.41}, "neighbours": {"Tl": "6 Te at 3.41 Å [TlTe₆ octahedron, angles 77 to 103°]", "Sc": "6 Te at 2.94 Å [ScTe₆ octahedron]", "Te": "3 Sc at 2.94 Å and 3 Tl at 3.41 Å"}, "lowest_mixture_of_other_formulas": [{"formula": "Sc2Te3", "space_group": "Fddd", "share_of_atoms": 0.625, "formation_energy_eV_per_atom": -1.442, "structure_is_from": "the Materials Project"}, {"formula": "Tl2Te", "space_group": "C2/c", "share_of_atoms": 0.375, "formation_energy_eV_per_atom": -0.342, "structure_is_from": "the Materials Project"}], "energy_above_that_mixture_meV_per_atom": -50}, "structure": {"cell": {"a": 4.226, "c": 24.138}, "sites": [["Tl", "3a", 0, 0, 0], ["Sc", "3b", 0, 0, 0.5], ["Te", "6c", 0, 0, 0.2349]], "relaxed_in": "r²SCAN+rVV10", "before_relaxation": {"source": "a calculated one from the Materials Project", "space_group": "R-3m", "cell": {"a": 4.274, "c": 24.22}, "sites": [["Tl", "3a", 0, 0, 0], ["Sc", "3b", 0, 0, 0.5], ["Te", "6c", 0, 0, 0.2345]]}}, "notes_on_the_results": {"notes": ["The values with spin–orbit coupling rest on a further run, with no atom moved. All the others leave it out. In our tests on six compounds, our DFT code and VASP differed by 0.01 eV per atom on average in the coupling's effect on the formation energy. The states at the Fermi level that it has with the coupling are averaged over about 0.1 eV, and the mesh of k-points doesn't resolve so few.", "With a gap as narrow as this crystal's, r²SCAN+rVV10 can put the wrong valley lowest, as it does in Ge.", "Through its 6 Te, Tl shares edges with 6 Tl and 6 Sc, and corners with 6 Sc. Through its 6 Te, Sc shares edges with 6 Tl and 6 Sc, and corners with 6 Tl.", "Another structure of this formula, one built by analogy with a form of TlScS₂, in space group P6_3/mmc, lies 3 meV per atom above the crystal, which counts as a tie, and has nearly the same volume.", "The relaxed crystal is itself among the listed phases, one from the Materials Project, and the Materials Project or the COD lists a sample in its space group.", "No moments survive from a start with parallel spins.", "The band gap is indirect, from the zone-boundary point k = (0, 0, 1.5) to the zone-boundary point k = (0.5, 0, 0.5). The least direct gap lies at the zone-boundary point k = (0, 0, 1.5). Here k is in the reciprocal axes of the conventional cell.", "With spin–orbit coupling any gap is at most 0.03 eV.", "In r²SCAN+rVV10, a gap as narrow as this crystal's is often half the real one, or less."]}, "run_times": {"relaxation_and_ground_state": ["Our DFT code, r²SCAN+rVV10 single point, 5 runs (4 atoms): from 5 s (100 k-points, light settings) to 7 s (392 k-points) on 4 vCPUs (AMD EPYC), summing to 30 s.", "Our DFT code, r²SCAN+rVV10 relaxation, 2 runs (4 atoms): 12 s (196 k-points, 6 steps) and 12 s (392 k-points, 4 steps) on 4 vCPUs (AMD EPYC).", "Our DFT code, r²SCAN+rVV10 single point with band energies, 2 runs (4 atoms, 242 k-points): 8 s (bands at 150 k-points) and 8 s (bands at 46 k-points) on 4 vCPUs (AMD EPYC).", "Our DFT code, r²SCAN+rVV10+SOC single point with band energies (4 atoms, 100 k-points, bands at 9 k-points): 9 s on 4 vCPUs (AMD EPYC).", "Our DFT code, r²SCAN+rVV10+SOC single point with density of states (4 atoms, 1,323 k-points): 33 s on 16 vCPUs (AMD EPYC).", "Together these used 14 vCPU-minutes."]}}